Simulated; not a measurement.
{"material": "amorphous Ga₂O₃ on GaN", "family": "amorphous insulators on GaN and silicon carbide", "design": {"channel": "GaN", "host": "Ga", "guest": null, "share": 0.1, "nitrogen": 0}, "what": "one periodic stack of amorphous Ga₂O₃ and GaN(0001), with two interfaces", "formula": "Ga172H18N120O87", "method": "Quenched from the melt with the learned potential PET-MAD, and partly relaxed in r²SCAN with the channel's inner planes held. The barriers use this stack's line-up, HSE06 edges for the channel, and dielectric-dependent PBE0 edges for the vibrating glass. The channel is two mirrored halves, whose backs are capped with hydrogen and face each other across a gap.", "check_against_measurements": {"summary": "Barriers for holes were compared with 18 photoemission values from three groups, mostly of simple oxides on GaN. A change of insulator within one group's values was 0.63 eV off, against 1.03 eV for predicting no change, but among the metal oxides alone it was hardly better than predicting no change. Barriers for electrons failed the same check (1.6 eV off, no better than no change), and oxynitrides, the interface's own dipole and the other properties are unchecked.", "properties": {"barrier for holes": {"bar": "missed, with an error in a change of 0.63 eV, where 0.5 was allowed and predicting no change gives 1.03", "least_change_taken_as_resolved": "0.65 eV"}}, "failed": {"barrier for electrons": "an error in a change of 1.63 eV, against a bar of 0.50 and 1.60 for predicting no change"}}, "caveats": ["The hybrid's gaps of these glasses can miss those of real films by about 2 eV either way. Silica's is 9.9 eV against a measured 8.9 (Afanas'ev and Stesmans, 2000), and MgO's barriers on GaN are 2.3 eV for holes and 0.1 for electrons, against a measured 1.2 and 2.8 (Supardan and colleagues, 2019)."], "caution": "Some of these results are doubtful; see the notes after them.", "against_photoemission": "In this design's mean, the insulator's conduction edge over the channel's valence edge is 0.14 eV below one group's measured value, and the barrier for holes is 0.17 eV below one group's measured value.", "quench_ps": 13.8, "barriers_ev": {"electrons": 0.413, "holes": 1.119}, "r2scan_gap_at_one_k_point_ev": 1.894, "largest_force_left_ev_angstrom": 0.181, "structure_from_learned_potential": {"lattice_angstrom": [[9.567, 5.524, 0.0], [-9.567, 5.524, 0.0], [0.0, 0.0, 47.729]], "sites_fractional": [["Ga", 0.0004, 0.5011, 0.5889], ["Ga", 0.166, 0.8371, 0.5884], ["Ga", 0.9984, 0.9985, 0.5877], ["Ga", 0.1681, 0.3327, 0.5875], ["Ga", 0.3355, 0.6674, 0.5875], ["Ga", 0.3343, 0.1636, 0.5875], ["Ga", 0.5013, 0.498, 0.5873], ["Ga", 0.6624, 0.8327, 0.5861], ["Ga", 0.5002, 0.0021, 0.586], ["Ga", 0.6678, 0.3306, 0.5877], ["Ga", 0.8319, 0.6704, 0.5871], ["Ga", 0.8301, 0.1622, 0.5882], ["N", 0.1667, 0.6678, 0.5756], ["N", 0.332, 0.9989, 0.5734], ["N", 0.1665, 0.1657, 0.5748], ["N", 0.3349, 0.4996, 0.5742], ["N", 0.4966, 0.8333, 0.5735], ["N", 0.5016, 0.3316, 0.5742], ["N", 0.6637, 0.6653, 0.5739], ["N", 0.8325, 0.9984, 0.5737], ["N", 0.6685, 0.1665, 0.5733], ["N", 0.8347, 0.5024, 0.5753], ["N", 0.9992, 0.8331, 0.5739], ["N", 0.9994, 0.3326, 0.5758], ["Ga", 0.1666, 0.6671, 0.5341], ["Ga", 0.3329, 0.9998, 0.5331], ["Ga", 0.1666, 0.1663, 0.5337], ["Ga", 0.3338, 0.5001, 0.5334], ["Ga", 0.4993, 0.8333, 0.533], ["Ga", 0.5003, 0.3328, 0.5335], ["Ga", 0.6663, 0.6663, 0.5331], ["Ga", 0.8335, 0.0001, 0.5333], ["Ga", 0.6672, 0.1667, 0.5331], ["Ga", 0.8337, 0.5003, 0.5339], ["Ga", 0.0002, 0.8335, 0.5334], ["Ga", 0.9996, 0.3331, 0.5341], ["N", 0.0, 0.5, 0.52], ["N", 0.1667, 0.8333, 0.52], ["N", 0.0, 0.0, 0.52], ["N", 0.1667, 0.3333, 0.52], ["N", 0.3333, 0.6667, 0.52], ["N", 0.3333, 0.1667, 0.52], ["N", 0.5, 0.5, 0.52], ["N", 0.6667, 0.8333, 0.52], ["N", 0.5, 0.0, 0.52], ["N", 0.6667, 0.3333, 0.52], ["N", 0.8333, 0.6667, 0.52], ["N", 0.8333, 0.1667, 0.52], ["Ga", 0.0, 0.5, 0.479], ["Ga", 0.1667, 0.8333, 0.479], ["Ga", 0.0, 0.0, 0.479], ["Ga", 0.1667, 0.3333, 0.479], ["Ga", 0.3333, 0.6667, 0.479], ["Ga", 0.3333, 0.1667, 0.479], ["Ga", 0.5, 0.5, 0.479], ["Ga", 0.6667, 0.8333, 0.479], ["Ga", 0.5, 0.0, 0.479], ["Ga", 0.6667, 0.3333, 0.479], ["Ga", 0.8333, 0.6667, 0.479], ["Ga", 0.8333, 0.1667, 0.479], ["N", 0.1667, 0.6667, 0.4656], ["N", 0.3333, 1.0, 0.4656], ["N", 0.1667, 0.1667, 0.4656], ["N", 0.3333, 0.5, 0.4656], ["N", 0.5, 0.8333, 0.4656], ["N", 0.5, 0.3333, 0.4656], ["N", 0.6667, 0.6667, 0.4656], ["N", 0.8333, 1.0, 0.4656], ["N", 0.6667, 0.1667, 0.4656], ["N", 0.8333, 0.5, 0.4656], ["N", 0.0, 0.8333, 0.4656], ["N", 1.0, 0.3333, 0.4656], ["Ga", 0.1667, 0.6667, 0.4246], ["Ga", 0.3333, 1.0, 0.4246], ["Ga", 0.1667, 0.1667, 0.4246], ["Ga", 0.3333, 0.5, 0.4246], ["Ga", 0.5, 0.8333, 0.4246], ["Ga", 0.5, 0.3333, 0.4246], ["Ga", 0.6667, 0.6667, 0.4246], ["Ga", 0.8333, 1.0, 0.4246], ["Ga", 0.6667, 0.1667, 0.4246], ["Ga", 0.8333, 0.5, 0.4246], ["Ga", 0.0, 0.8333, 0.4246], ["Ga", 1.0, 0.3333, 0.4246], ["N", 0.0, 0.5, 0.4112], ["N", 0.1667, 0.8333, 0.4112], ["N", 0.0, 0.0, 0.4112], ["N", 0.1667, 0.3333, 0.4112], ["N", 0.3333, 0.6667, 0.4112], ["N", 0.3333, 0.1667, 0.4112], ["N", 0.5, 0.5, 0.4112], ["N", 0.6667, 0.8333, 0.4112], ["N", 0.5, 0.0, 0.4112], ["N", 0.6667, 0.3333, 0.4112], ["N", 0.8333, 0.6667, 0.4112], ["N", 0.8333, 0.1667, 0.4112], ["Ga", 0.0, 0.5, 0.3702], ["Ga", 0.1667, 0.8333, 0.3702], ["Ga", 0.0, 0.0, 0.3702], ["Ga", 0.1667, 0.3333, 0.3702], ["Ga", 0.3333, 0.6667, 0.3702], ["Ga", 0.3333, 0.1667, 0.3702], ["Ga", 0.5, 0.5, 0.3702], ["Ga", 0.6667, 0.8333, 0.3702], ["Ga", 0.5, 0.0, 0.3702], ["Ga", 0.6667, 0.3333, 0.3702], ["Ga", 0.8333, 0.6667, 0.3702], ["Ga", 0.8333, 0.1667, 0.3702], ["N", 0.1667, 0.6667, 0.3568], ["N", 0.3333, 1.0, 0.3568], ["N", 0.1667, 0.1667, 0.3568], ["N", 0.3333, 0.5, 0.3568], ["N", 0.5, 0.8333, 0.3568], ["N", 0.5, 0.3333, 0.3568], ["N", 0.6667, 0.6667, 0.3568], ["N", 0.8333, 1.0, 0.3568], ["N", 0.6667, 0.1667, 0.3568], ["N", 0.8333, 0.5, 0.3568], ["N", 0.0, 0.8333, 0.3568], ["N", 1.0, 0.3333, 0.3568], ["H", 0.3333, 1.0, 0.3354], ["H", 0.1667, 0.1667, 0.3354], ["H", 0.3333, 0.5, 0.3354], ["H", 0.5, 0.8333, 0.3354], ["H", 0.6667, 0.6667, 0.3354], ["H", 0.6667, 0.1667, 0.3354], ["H", 0.8333, 0.5, 0.3354], ["H", 0.0, 0.8333, 0.3354], ["H", 1.0, 0.3333, 0.3354], ["Ga", 0.0006, 0.4967, 0.0004], ["Ga", 0.163, 0.8239, 0.9979], ["Ga", 0.0019, 0.9946, 0.9989], ["Ga", 0.164, 0.3271, 0.9999], ["Ga", 0.3317, 0.6673, 0.0001], ["Ga", 0.3322, 0.1652, 0.9995], ["Ga", 0.5016, 0.5, 0.0013], ["Ga", 0.6637, 0.8311, 0.0032], ["Ga", 0.4992, 0.9969, 0.0005], ["Ga", 0.6638, 0.3282, 0.0014], ["Ga", 0.8315, 0.663, 0.0012], ["Ga", 0.8337, 0.1675, 0.0003], ["N", 0.1648, 0.6637, 0.0141], ["N", 0.3291, 0.9954, 0.0115], ["N", 0.165, 0.1617, 0.0133], ["N", 0.3312, 0.4975, 0.012], ["N", 0.4969, 0.8314, 0.0149], ["N", 0.4972, 0.3307, 0.014], ["N", 0.6669, 0.6648, 0.015], ["N", 0.8366, 0.9999, 0.0121], ["N", 0.666, 0.1627, 0.0142], ["N", 0.8321, 0.496, 0.0131], ["N", 0.0004, 0.8297, 0.0132], ["N", 0.0004, 0.3302, 0.014], ["Ga", 0.1666, 0.6668, 0.0544], ["Ga", 0.3323, 0.999, 0.0535], ["Ga", 0.1665, 0.1659, 0.0542], ["Ga", 0.3328, 0.4999, 0.0539], ["Ga", 0.499, 0.8331, 0.0551], ["Ga", 0.4994, 0.3327, 0.0546], ["Ga", 0.6669, 0.6661, 0.0553], ["Ga", 0.8349, 0.0008, 0.0541], ["Ga", 0.6667, 0.1659, 0.0547], ["Ga", 0.8335, 0.4995, 0.0543], ["Ga", 0.0008, 0.8333, 0.0541], ["Ga", 0.0002, 0.3331, 0.0545], ["N", 0.0, 0.5, 0.0678], ["N", 0.1667, 0.8333, 0.0678], ["N", 0.0, 0.0, 0.0678], ["N", 0.1667, 0.3333, 0.0678], ["N", 0.3333, 0.6667, 0.0678], ["N", 0.3333, 0.1667, 0.0678], ["N", 0.5, 0.5, 0.0678], ["N", 0.6667, 0.8333, 0.0678], ["N", 0.5, 0.0, 0.0678], ["N", 0.6667, 0.3333, 0.0678], ["N", 0.8333, 0.6667, 0.0678], ["N", 0.8333, 0.1667, 0.0678], ["Ga", 0.0, 0.5, 0.1088], ["Ga", 0.1667, 0.8333, 0.1088], ["Ga", 0.0, 0.0, 0.1088], ["Ga", 0.1667, 0.3333, 0.1088], ["Ga", 0.3333, 0.6667, 0.1088], ["Ga", 0.3333, 0.1667, 0.1088], ["Ga", 0.5, 0.5, 0.1088], ["Ga", 0.6667, 0.8333, 0.1088], ["Ga", 0.5, 0.0, 0.1088], ["Ga", 0.6667, 0.3333, 0.1088], ["Ga", 0.8333, 0.6667, 0.1088], ["Ga", 0.8333, 0.1667, 0.1088], ["N", 0.1667, 0.6667, 0.1222], ["N", 0.3333, 1.0, 0.1222], ["N", 0.1667, 0.1667, 0.1222], ["N", 0.3333, 0.5, 0.1222], ["N", 0.5, 0.8333, 0.1222], ["N", 0.5, 0.3333, 0.1222], ["N", 0.6667, 0.6667, 0.1222], ["N", 0.8333, 1.0, 0.1222], ["N", 0.6667, 0.1667, 0.1222], ["N", 0.8333, 0.5, 0.1222], ["N", 0.0, 0.8333, 0.1222], ["N", 1.0, 0.3333, 0.1222], ["Ga", 0.1667, 0.6667, 0.1632], ["Ga", 0.3333, 1.0, 0.1632], ["Ga", 0.1667, 0.1667, 0.1632], ["Ga", 0.3333, 0.5, 0.1632], ["Ga", 0.5, 0.8333, 0.1632], ["Ga", 0.5, 0.3333, 0.1632], ["Ga", 0.6667, 0.6667, 0.1632], ["Ga", 0.8333, 1.0, 0.1632], ["Ga", 0.6667, 0.1667, 0.1632], ["Ga", 0.8333, 0.5, 0.1632], ["Ga", 0.0, 0.8333, 0.1632], ["Ga", 1.0, 0.3333, 0.1632], ["N", 0.0, 0.5, 0.1767], ["N", 0.1667, 0.8333, 0.1767], ["N", 0.0, 0.0, 0.1767], ["N", 0.1667, 0.3333, 0.1767], ["N", 0.3333, 0.6667, 0.1767], ["N", 0.3333, 0.1667, 0.1767], ["N", 0.5, 0.5, 0.1767], ["N", 0.6667, 0.8333, 0.1767], ["N", 0.5, 0.0, 0.1767], ["N", 0.6667, 0.3333, 0.1767], ["N", 0.8333, 0.6667, 0.1767], ["N", 0.8333, 0.1667, 0.1767], ["Ga", 0.0, 0.5, 0.2177], ["Ga", 0.1667, 0.8333, 0.2177], ["Ga", 0.0, 0.0, 0.2177], ["Ga", 0.1667, 0.3333, 0.2177], ["Ga", 0.3333, 0.6667, 0.2177], ["Ga", 0.3333, 0.1667, 0.2177], ["Ga", 0.5, 0.5, 0.2177], ["Ga", 0.6667, 0.8333, 0.2177], ["Ga", 0.5, 0.0, 0.2177], ["Ga", 0.6667, 0.3333, 0.2177], ["Ga", 0.8333, 0.6667, 0.2177], ["Ga", 0.8333, 0.1667, 0.2177], ["N", 0.1667, 0.6667, 0.2311], ["N", 0.3333, 1.0, 0.2311], ["N", 0.1667, 0.1667, 0.2311], ["N", 0.3333, 0.5, 0.2311], ["N", 0.5, 0.8333, 0.2311], ["N", 0.5, 0.3333, 0.2311], ["N", 0.6667, 0.6667, 0.2311], ["N", 0.8333, 1.0, 0.2311], ["N", 0.6667, 0.1667, 0.2311], ["N", 0.8333, 0.5, 0.2311], ["N", 0.0, 0.8333, 0.2311], ["N", 1.0, 0.3333, 0.2311], ["H", 0.3333, 1.0, 0.2524], ["H", 0.1667, 0.1667, 0.2524], ["H", 0.3333, 0.5, 0.2524], ["H", 0.5, 0.8333, 0.2524], ["H", 0.6667, 0.6667, 0.2524], ["H", 0.6667, 0.1667, 0.2524], ["H", 0.8333, 0.5, 0.2524], ["H", 0.0, 0.8333, 0.2524], ["H", 1.0, 0.3333, 0.2524], ["O", 0.3841, 0.3512, 0.8573], ["O", 0.6342, 0.9709, 0.6677], ["O", 0.91, 0.8835, 0.7646], ["O", 0.1339, 0.3516, 0.8644], ["Ga", 0.3961, 0.7535, 0.8871], ["O", 0.1995, 0.4889, 0.6796], ["Ga", 0.8403, 0.4457, 0.6487], ["O", 0.0253, 0.4875, 0.9628], ["O", 0.4381, 0.1195, 0.8741], ["O", 0.8267, 0.6898, 0.6258], ["O", 0.2214, 0.7269, 0.9041], ["O", 0.2116, 0.1608, 0.9043], ["Ga", 0.5665, 0.4641, 0.8458], ["Ga", 0.0827, 0.7622, 0.817], ["O", 0.3701, 0.9148, 0.7191], ["Ga", 0.522, 0.5165, 0.7833], ["O", 0.6984, 0.3197, 0.6252], ["Ga", 0.5544, 0.2472, 0.8018], ["O", 0.9655, 0.1355, 0.9146], ["O", 0.4966, 0.0188, 0.6241], ["O", 0.7621, 0.7824, 0.9182], ["O", 0.8257, 0.6806, 0.9626], ["O", 0.0361, 0.9827, 0.9594], ["Ga", 0.1789, 0.5044, 0.6432], ["Ga", 0.6617, 0.6748, 0.9471], ["O", 0.5885, 0.8357, 0.718], ["O", 0.9892, 0.5393, 0.8723], ["Ga", 0.1621, 0.1533, 0.9422], ["O", 0.7583, 0.5272, 0.6699], ["O", 0.2473, 0.0228, 0.7532], ["Ga", 0.3117, 0.2163, 0.7551], ["Ga", 0.6109, 0.0858, 0.8869], ["O", 0.8169, 0.8686, 0.8706], ["O", 0.6635, 0.2572, 0.7704], ["Ga", 0.6947, 0.1161, 0.7586], ["Ga", 0.6647, 0.1566, 0.944], ["O", 0.2442, 0.0108, 0.6788], ["O", 0.7729, 0.0943, 0.8716], ["O", 0.6494, 0.7388, 0.7723], ["O", 0.6336, 0.8047, 0.9656], ["O", 0.9724, 0.9847, 0.6261], ["O", 0.4716, 0.2695, 0.7267], ["O", 0.321, 0.7262, 0.7614], ["O", 0.9752, 0.5598, 0.8153], ["O", 0.7151, 0.5429, 0.8705], ["Ga", 0.6627, 0.6, 0.6488], ["Ga", 0.339, 0.3228, 0.641], ["O", 0.1148, 0.46, 0.9185], ["O", 0.3511, 0.8369, 0.6659], ["Ga", 0.1914, 0.3452, 0.6986], ["O", 0.874, 0.2694, 0.8213], ["O", 0.822, 0.4441, 0.72], ["O", 0.4971, 0.5463, 0.8214], ["O", 0.3391, 0.6546, 0.6265], ["Ga", 0.6543, 0.3694, 0.7414], ["Ga", 0.0017, 0.3193, 0.943], ["Ga", 0.5118, 0.8382, 0.9439], ["O", 0.5079, 0.4763, 0.6266], ["O", 0.1642, 0.879, 0.6258], ["O", 0.651, 0.9878, 0.9192], ["O", 0.8632, 0.1191, 0.7641], ["Ga", 0.781, 0.7079, 0.7538], ["Ga", 0.3081, 0.4642, 0.8418], ["O", 0.0237, 0.7391, 0.672], ["O", 0.3423, 0.17, 0.6263], ["Ga", 0.9344, 0.9148, 0.8391], ["Ga", 0.9056, 0.6346, 0.7022], ["Ga", 0.126, 0.4959, 0.8811], ["Ga", 0.8657, 0.1221, 0.8384], ["Ga", 0.5089, 0.3369, 0.9462], ["O", 0.0205, 0.1018, 0.8504], ["O", 0.0706, 0.9285, 0.8155], ["O", 0.4994, 0.3812, 0.9114], ["Ga", 0.849, 0.5203, 0.8457], ["O", 0.681, 0.5225, 0.7638], ["O", 0.8049, 0.128, 0.6265], ["O", 0.3325, 0.703, 0.9623], ["O", 0.333, 0.1955, 0.9606], ["O", 0.2131, 0.8224, 0.8474], ["Ga", 0.7005, 0.7919, 0.696], ["O", 0.135, 0.1593, 0.7757], ["O", 0.4855, 0.9191, 0.8678], ["O", 0.9438, 0.7316, 0.8502], ["O", 0.8339, 0.1978, 0.9614], ["O", 0.5193, 0.9969, 0.962], ["O", 0.8128, 0.9571, 0.8178], ["Ga", 0.2375, 0.8366, 0.7497], ["Ga", 0.5072, 0.7674, 0.7538], ["Ga", 0.2125, 0.831, 0.6914], ["O", 0.6837, 0.1402, 0.7203], ["O", 0.6322, 0.2952, 0.9636], ["O", 0.514, 0.1319, 0.6738], ["Ga", 0.5381, 0.9805, 0.7003], ["O", 0.4548, 0.0705, 0.8134], ["O", 0.989, 0.7724, 0.9055], ["Ga", 0.9881, 0.8061, 0.9436], ["O", 0.1135, 0.7909, 0.7793], ["O", 0.0657, 0.4089, 0.7676], ["O", 0.6439, 0.8305, 0.6243], ["O", 0.1257, 0.7772, 0.9594], ["Ga", 0.0165, 0.4188, 0.8057], ["O", 0.2272, 0.2984, 0.7326], ["O", 0.0934, 0.7315, 0.7212], ["O", 0.821, 0.2949, 0.6692], ["O", 0.0005, 0.2689, 0.7142], ["O", 0.6591, 0.2293, 0.9107], ["O", 0.8503, 0.8918, 0.6719], ["O", 0.605, 0.9413, 0.7733], ["Ga", 0.0921, 0.7372, 0.8787], ["Ga", 0.1687, 0.6373, 0.941], ["Ga", 0.7793, 0.9372, 0.7805], ["O", 0.5339, 0.505, 0.9628], ["Ga", 0.3861, 0.9864, 0.8462], ["O", 0.1961, 0.3534, 0.6265], ["Ga", 0.0843, 0.1901, 0.8836], ["O", 0.3216, 0.2982, 0.6788], ["O", 0.5695, 0.6742, 0.6694], ["O", 0.7844, 0.6999, 0.7155], ["Ga", 0.0493, 0.2369, 0.7528], ["Ga", 0.7929, 0.9744, 0.9002], ["O", 0.4448, 0.316, 0.784], ["O", 0.4726, 0.7128, 0.9157], ["Ga", 0.8152, 0.7178, 0.8868], ["O", 0.3049, 0.6043, 0.864], ["Ga", 0.4888, 0.7907, 0.6502], ["Ga", 0.3931, 0.1793, 0.6932], ["Ga", 0.9895, 0.8427, 0.6457], ["Ga", 0.8055, 0.9741, 0.643], ["Ga", 0.3417, 0.9992, 0.6457], ["Ga", 0.2508, 0.5438, 0.7736], ["O", 0.2121, 0.4877, 0.8117], ["O", 0.1304, 0.283, 0.9615], ["O", 0.6662, 0.3928, 0.8272], ["O", 0.4093, 0.5529, 0.7602], ["Ga", 0.3926, 0.2444, 0.8877], ["Ga", 0.8515, 0.2945, 0.7066], ["Ga", 0.6599, 0.1484, 0.6473], ["Ga", 0.0948, 0.9689, 0.7775], ["O", 0.0142, 0.5029, 0.6289]]}, "structure_after_r2scan": {"lattice_angstrom": [[9.567, 5.524, 0.0], [-9.567, 5.524, 0.0], [0.0, 0.0, 47.729]], "sites_fractional": [["Ga", 0.9986, 0.5034, 0.5887], ["Ga", 0.1663, 0.8394, 0.5885], ["Ga", 0.9979, 0.001, 0.5877], ["Ga", 0.1669, 0.3359, 0.5875], ["Ga", 0.3353, 0.6702, 0.5876], ["Ga", 0.3335, 0.1671, 0.5875], ["Ga", 0.5004, 0.5001, 0.5877], ["Ga", 0.6622, 0.835, 0.5863], ["Ga", 0.4994, 0.0045, 0.5862], ["Ga", 0.6672, 0.3331, 0.5875], ["Ga", 0.8313, 0.6727, 0.5872], ["Ga", 0.8297, 0.1647, 0.5882], ["N", 0.1663, 0.67, 0.5756], ["N", 0.3316, 0.0021, 0.5735], ["N", 0.1657, 0.1686, 0.5748], ["N", 0.3347, 0.5025, 0.5743], ["N", 0.4966, 0.8359, 0.5736], ["N", 0.501, 0.3344, 0.5743], ["N", 0.6629, 0.6673, 0.5741], ["N", 0.832, 0.0005, 0.5738], ["N", 0.6679, 0.1686, 0.5733], ["N", 0.8337, 0.5048, 0.5751], ["N", 0.9992, 0.8354, 0.574], ["N", 0.9985, 0.3351, 0.5756], ["Ga", 0.1666, 0.6675, 0.5341], ["Ga", 0.3329, 0.0002, 0.5332], ["Ga", 0.1665, 0.1668, 0.5337], ["Ga", 0.3339, 0.5005, 0.5335], ["Ga", 0.4993, 0.8336, 0.5331], ["Ga", 0.5003, 0.3333, 0.5335], ["Ga", 0.666, 0.6665, 0.5333], ["Ga", 0.8334, 0.0004, 0.5333], ["Ga", 0.6671, 0.1669, 0.5331], ["Ga", 0.8336, 0.5007, 0.5338], ["Ga", 0.0002, 0.8337, 0.5335], ["Ga", 0.9995, 0.3334, 0.534], ["N", 0.0, 0.5, 0.52], ["N", 0.1667, 0.8333, 0.52], ["N", 0.0, 0.0, 0.52], ["N", 0.1667, 0.3333, 0.52], ["N", 0.3333, 0.6667, 0.52], ["N", 0.3333, 0.1667, 0.52], ["N", 0.5, 0.5, 0.52], ["N", 0.6667, 0.8333, 0.52], ["N", 0.5, 0.0, 0.52], ["N", 0.6667, 0.3333, 0.52], ["N", 0.8333, 0.6667, 0.52], ["N", 0.8333, 0.1667, 0.52], ["Ga", 0.0, 0.5, 0.479], ["Ga", 0.1667, 0.8333, 0.479], ["Ga", 0.0, 0.0, 0.479], ["Ga", 0.1667, 0.3333, 0.479], ["Ga", 0.3333, 0.6667, 0.479], ["Ga", 0.3333, 0.1667, 0.479], ["Ga", 0.5, 0.5, 0.479], ["Ga", 0.6667, 0.8333, 0.479], ["Ga", 0.5, 0.0, 0.479], ["Ga", 0.6667, 0.3333, 0.479], ["Ga", 0.8333, 0.6667, 0.479], ["Ga", 0.8333, 0.1667, 0.479], ["N", 0.1667, 0.6667, 0.4656], ["N", 0.3333, 1.0, 0.4656], ["N", 0.1667, 0.1667, 0.4656], ["N", 0.3333, 0.5, 0.4656], ["N", 0.5, 0.8333, 0.4656], ["N", 0.5, 0.3333, 0.4656], ["N", 0.6667, 0.6667, 0.4656], ["N", 0.8333, 1.0, 0.4656], ["N", 0.6667, 0.1667, 0.4656], ["N", 0.8333, 0.5, 0.4656], ["N", 0.0, 0.8333, 0.4656], ["N", 1.0, 0.3333, 0.4656], ["Ga", 0.1667, 0.6667, 0.4246], ["Ga", 0.3333, 1.0, 0.4246], ["Ga", 0.1667, 0.1667, 0.4246], ["Ga", 0.3333, 0.5, 0.4246], ["Ga", 0.5, 0.8333, 0.4246], ["Ga", 0.5, 0.3333, 0.4246], ["Ga", 0.6667, 0.6667, 0.4246], ["Ga", 0.8333, 1.0, 0.4246], ["Ga", 0.6667, 0.1667, 0.4246], ["Ga", 0.8333, 0.5, 0.4246], ["Ga", 0.0, 0.8333, 0.4246], ["Ga", 1.0, 0.3333, 0.4246], ["N", 0.0, 0.5, 0.4112], ["N", 0.1667, 0.8333, 0.4112], ["N", 0.0, 0.0, 0.4112], ["N", 0.1667, 0.3333, 0.4112], ["N", 0.3333, 0.6667, 0.4112], ["N", 0.3333, 0.1667, 0.4112], ["N", 0.5, 0.5, 0.4112], ["N", 0.6667, 0.8333, 0.4112], ["N", 0.5, 0.0, 0.4112], ["N", 0.6667, 0.3333, 0.4112], ["N", 0.8333, 0.6667, 0.4112], ["N", 0.8333, 0.1667, 0.4112], ["Ga", 0.0, 0.5, 0.3702], ["Ga", 0.1667, 0.8333, 0.3702], ["Ga", 0.0, 0.0, 0.3702], ["Ga", 0.1667, 0.3333, 0.3702], ["Ga", 0.3333, 0.6667, 0.3702], ["Ga", 0.3333, 0.1667, 0.3702], ["Ga", 0.5, 0.5, 0.3702], ["Ga", 0.6667, 0.8333, 0.3702], ["Ga", 0.5, 0.0, 0.3702], ["Ga", 0.6667, 0.3333, 0.3702], ["Ga", 0.8333, 0.6667, 0.3702], ["Ga", 0.8333, 0.1667, 0.3702], ["N", 0.1667, 0.6667, 0.3568], ["N", 0.3333, 1.0, 0.3568], ["N", 0.1667, 0.1667, 0.3568], ["N", 0.3333, 0.5, 0.3568], ["N", 0.5, 0.8333, 0.3568], ["N", 0.5, 0.3333, 0.3568], ["N", 0.6667, 0.6667, 0.3568], ["N", 0.8333, 1.0, 0.3568], ["N", 0.6667, 0.1667, 0.3568], ["N", 0.8333, 0.5, 0.3568], ["N", 0.0, 0.8333, 0.3568], ["N", 1.0, 0.3333, 0.3568], ["H", 0.3333, 1.0, 0.3354], ["H", 0.1667, 0.1667, 0.3354], ["H", 0.3333, 0.5, 0.3354], ["H", 0.5, 0.8333, 0.3354], ["H", 0.6667, 0.6667, 0.3354], ["H", 0.6667, 0.1667, 0.3354], ["H", 0.8333, 0.5, 0.3354], ["H", 0.0, 0.8333, 0.3354], ["H", 1.0, 0.3333, 0.3354], ["Ga", 0.0022, 0.4982, 0.0002], ["Ga", 0.1662, 0.8255, 0.9983], ["Ga", 0.0043, 0.998, 0.9985], ["Ga", 0.1658, 0.33, 0.9995], ["Ga", 0.3332, 0.6675, 0.0002], ["Ga", 0.3357, 0.1661, 0.9994], ["Ga", 0.5037, 0.4967, 0.0012], ["Ga", 0.6642, 0.8287, 0.0014], ["Ga", 0.5013, 0.9966, 0.0016], ["Ga", 0.666, 0.3296, 0.0021], ["Ga", 0.8334, 0.666, 0.0009], ["Ga", 0.8351, 0.1695, 0.9998], ["N", 0.1664, 0.6647, 0.0143], ["N", 0.3311, 0.9963, 0.012], ["N", 0.1679, 0.1644, 0.0128], ["N", 0.3339, 0.4978, 0.012], ["N", 0.4999, 0.8304, 0.0149], ["N", 0.4984, 0.3286, 0.0147], ["N", 0.6681, 0.665, 0.0148], ["N", 0.8365, 0.9996, 0.0114], ["N", 0.6685, 0.1636, 0.0148], ["N", 0.8347, 0.4992, 0.0131], ["N", 0.0032, 0.833, 0.0129], ["N", 0.0023, 0.3316, 0.0139], ["Ga", 0.1667, 0.6669, 0.0545], ["Ga", 0.3324, 0.9993, 0.0537], ["Ga", 0.1669, 0.1664, 0.0539], ["Ga", 0.3331, 0.4998, 0.0537], ["Ga", 0.4997, 0.8328, 0.055], ["Ga", 0.4993, 0.3324, 0.0549], ["Ga", 0.667, 0.6665, 0.0549], ["Ga", 0.8343, 0.0004, 0.0535], ["Ga", 0.6672, 0.1661, 0.0549], ["Ga", 0.834, 0.5003, 0.0542], ["Ga", 0.001, 0.8337, 0.0539], ["Ga", 0.0004, 0.3332, 0.0544], ["N", 0.0, 0.5, 0.0678], ["N", 0.1667, 0.8333, 0.0678], ["N", 0.0, 0.0, 0.0678], ["N", 0.1667, 0.3333, 0.0678], ["N", 0.3333, 0.6667, 0.0678], ["N", 0.3333, 0.1667, 0.0678], ["N", 0.5, 0.5, 0.0678], ["N", 0.6667, 0.8333, 0.0678], ["N", 0.5, 0.0, 0.0678], ["N", 0.6667, 0.3333, 0.0678], ["N", 0.8333, 0.6667, 0.0678], ["N", 0.8333, 0.1667, 0.0678], ["Ga", 0.0, 0.5, 0.1088], ["Ga", 0.1667, 0.8333, 0.1088], ["Ga", 0.0, 0.0, 0.1088], ["Ga", 0.1667, 0.3333, 0.1088], ["Ga", 0.3333, 0.6667, 0.1088], ["Ga", 0.3333, 0.1667, 0.1088], ["Ga", 0.5, 0.5, 0.1088], ["Ga", 0.6667, 0.8333, 0.1088], ["Ga", 0.5, 0.0, 0.1088], ["Ga", 0.6667, 0.3333, 0.1088], ["Ga", 0.8333, 0.6667, 0.1088], ["Ga", 0.8333, 0.1667, 0.1088], ["N", 0.1667, 0.6667, 0.1222], ["N", 0.3333, 1.0, 0.1222], ["N", 0.1667, 0.1667, 0.1222], ["N", 0.3333, 0.5, 0.1222], ["N", 0.5, 0.8333, 0.1222], ["N", 0.5, 0.3333, 0.1222], ["N", 0.6667, 0.6667, 0.1222], ["N", 0.8333, 1.0, 0.1222], ["N", 0.6667, 0.1667, 0.1222], ["N", 0.8333, 0.5, 0.1222], ["N", 0.0, 0.8333, 0.1222], ["N", 1.0, 0.3333, 0.1222], ["Ga", 0.1667, 0.6667, 0.1632], ["Ga", 0.3333, 1.0, 0.1632], ["Ga", 0.1667, 0.1667, 0.1632], ["Ga", 0.3333, 0.5, 0.1632], ["Ga", 0.5, 0.8333, 0.1632], ["Ga", 0.5, 0.3333, 0.1632], ["Ga", 0.6667, 0.6667, 0.1632], ["Ga", 0.8333, 1.0, 0.1632], ["Ga", 0.6667, 0.1667, 0.1632], ["Ga", 0.8333, 0.5, 0.1632], ["Ga", 0.0, 0.8333, 0.1632], ["Ga", 1.0, 0.3333, 0.1632], ["N", 0.0, 0.5, 0.1767], ["N", 0.1667, 0.8333, 0.1767], ["N", 0.0, 0.0, 0.1767], ["N", 0.1667, 0.3333, 0.1767], ["N", 0.3333, 0.6667, 0.1767], ["N", 0.3333, 0.1667, 0.1767], ["N", 0.5, 0.5, 0.1767], ["N", 0.6667, 0.8333, 0.1767], ["N", 0.5, 0.0, 0.1767], ["N", 0.6667, 0.3333, 0.1767], ["N", 0.8333, 0.6667, 0.1767], ["N", 0.8333, 0.1667, 0.1767], ["Ga", 0.0, 0.5, 0.2177], ["Ga", 0.1667, 0.8333, 0.2177], ["Ga", 0.0, 0.0, 0.2177], ["Ga", 0.1667, 0.3333, 0.2177], ["Ga", 0.3333, 0.6667, 0.2177], ["Ga", 0.3333, 0.1667, 0.2177], ["Ga", 0.5, 0.5, 0.2177], ["Ga", 0.6667, 0.8333, 0.2177], ["Ga", 0.5, 0.0, 0.2177], ["Ga", 0.6667, 0.3333, 0.2177], ["Ga", 0.8333, 0.6667, 0.2177], ["Ga", 0.8333, 0.1667, 0.2177], ["N", 0.1667, 0.6667, 0.2311], ["N", 0.3333, 1.0, 0.2311], ["N", 0.1667, 0.1667, 0.2311], ["N", 0.3333, 0.5, 0.2311], ["N", 0.5, 0.8333, 0.2311], ["N", 0.5, 0.3333, 0.2311], ["N", 0.6667, 0.6667, 0.2311], ["N", 0.8333, 1.0, 0.2311], ["N", 0.6667, 0.1667, 0.2311], ["N", 0.8333, 0.5, 0.2311], ["N", 0.0, 0.8333, 0.2311], ["N", 1.0, 0.3333, 0.2311], ["H", 0.3333, 1.0, 0.2524], ["H", 0.1667, 0.1667, 0.2524], ["H", 0.3333, 0.5, 0.2524], ["H", 0.5, 0.8333, 0.2524], ["H", 0.6667, 0.6667, 0.2524], ["H", 0.6667, 0.1667, 0.2524], ["H", 0.8333, 0.5, 0.2524], ["H", 0.0, 0.8333, 0.2524], ["H", 1.0, 0.3333, 0.2524], ["O", 0.381, 0.3874, 0.8572], ["O", 0.6333, 0.9819, 0.6673], ["O", 0.8998, 0.9157, 0.7634], ["O", 0.1394, 0.3946, 0.8632], ["Ga", 0.3842, 0.7893, 0.885], ["O", 0.19, 0.4998, 0.6792], ["Ga", 0.8341, 0.4557, 0.6487], ["O", 0.0298, 0.4952, 0.9626], ["O", 0.4359, 0.1626, 0.8682], ["O", 0.8254, 0.6947, 0.6258], ["O", 0.2008, 0.7401, 0.9016], ["O", 0.2009, 0.185, 0.9035], ["Ga", 0.5617, 0.4816, 0.8432], ["Ga", 0.0596, 0.7953, 0.8174], ["O", 0.3641, 0.9443, 0.7194], ["Ga", 0.5179, 0.5441, 0.7818], ["O", 0.6949, 0.326, 0.6251], ["Ga", 0.529, 0.2578, 0.7984], ["O", 0.9569, 0.1895, 0.9119], ["O", 0.4937, 0.0241, 0.6242], ["O", 0.6743, 0.691, 0.9108], ["O", 0.8336, 0.6964, 0.9625], ["O", 0.0415, 0.9964, 0.9587], ["Ga", 0.1739, 0.5128, 0.6427], ["Ga", 0.6584, 0.6542, 0.9461], ["O", 0.5795, 0.8481, 0.7176], ["O", 0.9786, 0.5623, 0.8702], ["Ga", 0.1784, 0.1689, 0.9429], ["O", 0.7522, 0.5373, 0.6702], ["O", 0.2332, 0.0507, 0.7508], ["Ga", 0.3009, 0.244, 0.7535], ["Ga", 0.579, 0.1258, 0.8837], ["O", 0.8091, 0.9068, 0.8756], ["O", 0.6466, 0.2724, 0.7685], ["Ga", 0.6827, 0.1345, 0.7573], ["Ga", 0.6625, 0.1497, 0.9451], ["O", 0.236, 0.016, 0.6778], ["O", 0.7495, 0.1463, 0.8706], ["O", 0.6451, 0.7601, 0.7735], ["O", 0.631, 0.7911, 0.9637], ["O", 0.9709, 0.9875, 0.6261], ["O", 0.4652, 0.29, 0.7253], ["O", 0.3135, 0.7546, 0.7609], ["O", 0.9595, 0.5953, 0.8138], ["O", 0.7233, 0.56, 0.8636], ["Ga", 0.6596, 0.6113, 0.6491], ["Ga", 0.3337, 0.3292, 0.6416], ["O", 0.1204, 0.4825, 0.9173], ["O", 0.3582, 0.8474, 0.6691], ["Ga", 0.1818, 0.357, 0.6983], ["O", 0.8744, 0.3328, 0.8258], ["O", 0.816, 0.4581, 0.7198], ["O", 0.4941, 0.5702, 0.8199], ["O", 0.3355, 0.6653, 0.6268], ["Ga", 0.6469, 0.3923, 0.7404], ["Ga", 0.0065, 0.3329, 0.9418], ["Ga", 0.5159, 0.8397, 0.9436], ["O", 0.5038, 0.4831, 0.6272], ["O", 0.1664, 0.8838, 0.6259], ["O", 0.655, 0.0025, 0.9209], ["O", 0.8542, 0.1531, 0.7673], ["Ga", 0.7781, 0.7343, 0.7541], ["Ga", 0.3092, 0.5038, 0.8405], ["O", 0.0208, 0.7428, 0.6719], ["O", 0.3381, 0.1775, 0.6262], ["Ga", 0.9245, 0.954, 0.8421], ["Ga", 0.9013, 0.6486, 0.7027], ["Ga", 0.1294, 0.5392, 0.8805], ["Ga", 0.853, 0.1663, 0.8382], ["Ga", 0.5201, 0.3228, 0.9433], ["O", 0.9994, 0.1406, 0.8525], ["O", 0.0461, 0.9594, 0.8147], ["O", 0.4881, 0.3909, 0.9126], ["Ga", 0.8302, 0.4929, 0.8427], ["O", 0.6757, 0.5455, 0.7628], ["O", 0.8041, 0.1337, 0.6263], ["O", 0.3343, 0.7036, 0.9628], ["O", 0.3401, 0.1913, 0.96], ["O", 0.195, 0.8494, 0.8464], ["Ga", 0.6956, 0.8053, 0.6964], ["O", 0.1257, 0.1885, 0.7751], ["O", 0.4697, 0.9538, 0.8662], ["O", 0.9414, 0.7932, 0.8539], ["O", 0.8383, 0.2057, 0.9614], ["O", 0.5225, 0.9923, 0.9638], ["O", 0.8002, 0.9967, 0.8197], ["Ga", 0.2292, 0.865, 0.7502], ["Ga", 0.5001, 0.7885, 0.7538], ["Ga", 0.208, 0.841, 0.692], ["O", 0.6737, 0.1491, 0.719], ["O", 0.6427, 0.2957, 0.9648], ["O", 0.5052, 0.1413, 0.6725], ["Ga", 0.5253, 0.9849, 0.6992], ["O", 0.4196, 0.0797, 0.8087], ["O", 0.9754, 0.7936, 0.9069], ["Ga", 0.9987, 0.8184, 0.9444], ["O", 0.1053, 0.8272, 0.7797], ["O", 0.0554, 0.4394, 0.7666], ["O", 0.643, 0.8351, 0.6245], ["O", 0.1345, 0.787, 0.9594], ["Ga", 0.0166, 0.4636, 0.8044], ["O", 0.2267, 0.3384, 0.7335], ["O", 0.0869, 0.7492, 0.722], ["O", 0.816, 0.3049, 0.6689], ["O", 0.9897, 0.2797, 0.7144], ["O", 0.5941, 0.2105, 0.9165], ["O", 0.8458, 0.9006, 0.6724], ["O", 0.5975, 0.9613, 0.7727], ["Ga", 0.0707, 0.7612, 0.8778], ["Ga", 0.1765, 0.6475, 0.9405], ["Ga", 0.7715, 0.9638, 0.7819], ["O", 0.5446, 0.4891, 0.9642], ["Ga", 0.3661, 0.0093, 0.8429], ["O", 0.1934, 0.362, 0.6264], ["Ga", 0.0886, 0.2394, 0.8839], ["O", 0.3029, 0.2978, 0.6791], ["O", 0.5651, 0.6839, 0.6698], ["O", 0.7826, 0.7172, 0.7158], ["Ga", 0.0382, 0.264, 0.7532], ["Ga", 0.7912, 0.0364, 0.8962], ["O", 0.4333, 0.342, 0.7819], ["O", 0.4402, 0.732, 0.9136], ["Ga", 0.8032, 0.7345, 0.8847], ["O", 0.3029, 0.647, 0.8602], ["Ga", 0.4879, 0.7981, 0.6507], ["Ga", 0.383, 0.1817, 0.694], ["Ga", 0.9922, 0.8476, 0.6451], ["Ga", 0.8046, 0.9807, 0.643], ["Ga", 0.3425, 0.0137, 0.6457], ["Ga", 0.2435, 0.5711, 0.7717], ["O", 0.2075, 0.5197, 0.8099], ["O", 0.1374, 0.2948, 0.9605], ["O", 0.642, 0.3882, 0.8249], ["O", 0.4047, 0.5828, 0.7592], ["Ga", 0.3818, 0.2757, 0.8863], ["Ga", 0.8404, 0.3049, 0.7064], ["Ga", 0.6584, 0.1558, 0.6472], ["Ga", 0.0843, 0.9991, 0.7767], ["O", 0.0091, 0.5091, 0.6286]]}, "definitions": "The barrier for holes is the channel's valence edge less the insulator's, and that for electrons is the insulator's conduction edge less the channel's. By our own rule, the glass's valence edge passes over one filled level for every 20 anions, which in oxides usually puts it 0.2 to 0.7 eV under the highest, and with nitrogen can put it further. Its conduction edge passes over up to as many empty levels that are spread over fewer than ten atoms.", "notes_on_the_results": {"known_limit": "Against 12 measured cases on GaN and SiC, ten of this method's conduction edges were within about 0.8 eV, as often high as low. MgO's was about 3 eV too low, and that of an oxide of Al and Ti 1.5 eV too high. So a change in the barrier for electrons between insulators was no better than predicting none. "}, "run_times": ["r²SCAN and HSE06 on the channel's crystal (4 atoms): 11 s on 16 vCPUs (Intel Xeon).", "melt, quench and vibrations of the glass with PET-MAD, 6 runs (125 atoms): 2,142 to 2,286 s each on 4 vCPUs (AMD EPYC).", "r²SCAN relaxation of the glass in the DFT code, 6 runs (125 atoms): 135 to 645 s each on 16 vCPUs (AMD EPYC, Intel Xeon).", "levels of the glass in the DFT code, once with HSE06 and twice with dielectric-dependent PBE0, 6 runs (125 atoms): 434 to 827 s each on 16 vCPUs (AMD EPYC).", "melt and quench of the insulator on the channel with PET-MAD, 10 runs (307 atoms): 1,399 to 2,267 s each on 16 vCPUs (AMD EPYC).", "r²SCAN relaxation of the stack in the DFT code, 10 runs (397 atoms): 241 to 685 s each on 16 vCPUs (AMD EPYC, Intel Xeon)."]}